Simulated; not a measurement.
{"formula": "Mg6ZnIn", "space_group": "P-6m2", "property": "Bader charges", "method": {"name": "r²SCAN, with Bader's analysis of the density", "program": "our DFT code", "known_error": "In our tests on over 100 crystals, our DFT code's and VASP's mean charges of an element differed by 0.01 e in the median, and by about 0.3 e at most, in perchlorates, where our DFT code's match a calculation with all the electrons."}, "notes": ["Sites are numbered by element in the order of the structure's list, and are given only where an element's atoms differ by 0.05 e or more.", "A Bader charge is not an oxidation state: in a salt it's usually smaller, and in an alloy it also counts how the atoms share the space.", "Our own script averages the atoms' charges, and gives any maximum of the density on a bond between two like atoms of a non-metal or metalloid to those atoms.", "Electrons between the atoms, as in an electride, count as an atom's unless the density has a maximum there."], "structure": {"cell": {"a": 6.234, "c": 4.984}, "sites": [["Mg", "3j", 0.5007, 0.4993, 0], ["Mg", "3k", 0.8378, 0.1622, 0.5], ["Zn", "1a", 0, 0, 0], ["In", "1d", "1/3", "2/3", 0.5]], "relaxed_in": "r²SCAN", "starting_structure": "a calculated one from the Open Quantum Materials Database"}, "values": {"mean_charges_e": {"Mg": 1.2, "Zn": -3.35, "In": -3.66}, "charges_of_unlike_sites_e": {"Mg1": 1.17, "Mg2": 1.22}, "mean_basin_volumes_Å3": {"Mg": 10.1, "Zn": 49.4, "In": 56.3}, "electrons_outside_the_atoms_per_formula_unit": 0.17}, "ground_state": {"method": "r²SCAN", "program": "our DFT code", "energy_above_hull_meV_per_atom": 25, "magnetic_order": "none"}, "notes_on_the_results": {"notes": ["The density has maxima away from the nuclei, whose 0.17 electrons per formula unit belong to no atom."]}, "run_times": {"this_property": ["Our DFT code, r²SCAN single point with Bader charges (8 atoms, 640 k-points): 17 s on 4 vCPUs (AMD EPYC)."]}}